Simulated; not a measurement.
{"formula": "Ba8SbP3I4", "space_group": "R-3m", "property": "orbital make-up of the electronic states", "method": {"name": "r²SCAN+rVV10, with Löwdin's projections of the states", "program": "our DFT code", "known_error": "In our tests on 61 crystals, our DFT code and VASP agreed within 0.05 eV on a centre and 1 point on a share nine times in ten, but another choice of orbitals often changes a share by 10 to 60% of itself, and typically moves a centre by 0.1 eV, or by 0.3 for an early metal's d and 0.7 for a metal's p."}, "notes": ["Our DFT code projects the states on free atoms' orbitals, made orthogonal by Löwdin's method, and our own script averages over energy, so counts and shares are approximate.", "A shell's centre is the mean energy of the middle 80% of its filled states, over all its element's atoms, and its marks are the means around their 10% and 90% points. Its count includes its share of the bonds, so a formally empty shell has one too.", "Energies are from the valence-band top, and states are counted down to −17 eV. A shell may have gaps between its marks, so its centre is a mean and needn't be a level. Weight in a distant band can pull a mark far out, and the centre too.", "The shares of the highest filled and the lowest empty state are means over any states that are degenerate with them. Those within 0.3 eV can differ, since a flatter band nearby can outweigh that state.", "The rest of the states lies in shells that aren't named, such as most elements' outer s, or in no orbital, as between the atoms. Most metals' empty p shells aren't projected on, so their neighbours' counts and shares take in part of that weight.", "The empty d shell of Ba is projected on for the shares, and not for the counts.", "The d shell of Ba is wide enough to take in part of the neighbours' states, so its weight in the filled states can be too high.", "These states are calculated without spin–orbit coupling, which would split Ba 5p, I 5p and Sb 5p.", "The remaining notes are on the crystal's structure and ground state.", "The gap in r²SCAN+rVV10 is typically 20 to 30% too narrow, by our tests.", "With spin–orbit coupling a gap in r²SCAN+rVV10 is usually too narrow, so it needn't be nearer the real one than the gap without."], "values": {"filled_shells": {"Ba 5p": {"electrons_per_atom": 6.0, "centre_eV": -12.96, "lower_mark_eV": -13.3, "upper_mark_eV": -12.7}, "Sb 5s": {"electrons_per_atom": 1.8, "centre_eV": -7.16, "lower_mark_eV": -8.1, "upper_mark_eV": -7.1}, "Sb 5p": {"electrons_per_atom": 5.0, "centre_eV": -0.32, "lower_mark_eV": -1.3, "upper_mark_eV": -0.1}, "P 3p": {"electrons_per_atom": 5.0, "centre_eV": -0.45, "lower_mark_eV": -0.9, "upper_mark_eV": -0.2}, "I 5p": {"electrons_per_atom": 5.7, "centre_eV": -3.59, "lower_mark_eV": -4.1, "upper_mark_eV": -3.2}}, "shares_within_0.3_eV_of_the_valence_band_top_percent": {"P 3p": 44, "Sb 5p": 25, "Ba 5d": 25, "I 5p": 1, "the rest": 4}, "shares_within_0.3_eV_of_the_conduction_band_bottom_percent": {"Ba 5d": 93, "P 3p": 1, "I 5p": 1, "the rest": 5}, "shares_of_the_highest_filled_state_percent": {"Sb 5p": 41, "P 3p": 28, "Ba 5d": 25, "I 5p": 3, "the rest": 3}, "shares_of_the_lowest_empty_state_percent": {"Ba 5d": 96, "the rest": 4}}, "structure": {"cell": {"a": 9.619, "c": 24.729}, "sites": [["Ba", "6c", 0, 0, 0.2662], ["Ba", "18h", 0.1604, 0.8396, 0.598], ["Sb", "3a", 0, 0, 0], ["P", "9e", 0.5, 0, 0], ["I", "3b", 0, 0, 0.5], ["I", "9d", 0.5, 0, 0.5]], "relaxed_in": "r²SCAN+rVV10", "starting_structure": "a calculated one from the Alexandria database"}, "ground_state": {"method": "r²SCAN+rVV10", "program": "our DFT code", "energy_above_hull_meV_per_atom": 11, "magnetic_order": "none"}, "notes_on_the_results": {"notes": ["The highest energy at which Ba 5p holds most of the states is −12.53 eV, and the next band begins 4.65 eV above that."]}, "run_times": {"this_property": ["Our DFT code, r²SCAN+rVV10 single point with density of states, 2 runs (16 atoms, 4×4×4 k-mesh, 7×7×7 k-mesh for the density of states): 39 to 50 s each on 16 vCPUs (Intel Xeon).", "Of these, the runs added for the analysis of the shells (methods run: r²SCAN+rVV10) used 10 vCPU-minutes.", "Of these, the runs added for the analysis of the band edges (methods run: r²SCAN+rVV10) used 13 vCPU-minutes.", "A calculation may also rest on runs that weren't added for it."]}}